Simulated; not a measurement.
{"formula": "Sc6Fe2Si", "space_group": "Immm", "property": "Bader charges", "method": {"name": "r²SCAN, with Bader's analysis of the density", "program": "our DFT code", "known_error": "In our tests on over 100 crystals, our DFT code's and VASP's mean charges of an element differed by 0.01 e in the median, and by about 0.3 e at most, in perchlorates, where our DFT code's match a calculation with all the electrons."}, "notes": ["Sites are numbered by element in the order of the structure's list, and are given only where an element's atoms differ by 0.05 e or more.", "A Bader charge is not an oxidation state: in a salt it's usually smaller, and in an alloy it also counts how the atoms share the space.", "Our own script averages the atoms' charges, and gives any maximum of the density on a bond between two like atoms of a non-metal or metalloid to those atoms.", "Electrons between the atoms, as in an electride, count as an atom's unless the density has a maximum there.", "The remaining notes are on the crystal's structure and ground state.", "r²SCAN puts the magnetic metals Cr, Fe and Co too low in energy beside many of their compounds, so one that has been made can seem unstable, most of all where that element is among its competing phases.", "r²SCAN can give a metal moments that are too large, or that the real one lacks, and can choose the wrong order."], "caution": "The crystal's structure or ground state is in some doubt; see the notes after the results.", "structure": {"cell": {"a": 8.902, "b": 8.734, "c": 9.141}, "sites": [["Sc", "8l", 0, 0.2968, 0.242], ["Sc", "8m", 0.2058, 0, 0.1808], ["Sc", "8n", 0.2715, 0.3183, 0], ["Fe", "4g", 0, 0.1302, 0], ["Fe", "4i", 0, 0, 0.3829], ["Si", "2b", 0, 0.5, 0.5], ["Si", "2d", 0.5, 0, 0.5]], "relaxed_in": "r²SCAN", "starting_structure": "a calculated one from the Alexandria database"}, "values": {"mean_charges_e": {"Sc": 1.14, "Fe": -2.16, "Si": -2.51}, "charges_of_unlike_sites_e": {"Sc1": 0.98, "Sc2": 1.19, "Sc3": 1.24, "Fe1": -2.04, "Fe2": -2.28}, "mean_basin_volumes_Å3": {"Sc": 14.8, "Fe": 26.5, "Si": 35.8}}, "ground_state": {"method": "r²SCAN", "program": "our DFT code", "energy_above_hull_meV_per_atom": 98, "magnetic_order": "ferromagnetic", "kind_of_order_is_decided_in_this_method": false}, "notes_on_the_results": {"notes": ["The remaining notes are on the crystal's structure and ground state.", "The magnetic order is undecided, since the lowest states are too close to rank with confidence."]}, "run_times": {"this_property": ["Our DFT code, r²SCAN single point with Bader charges (18 atoms, 256 k-points, spin-polarised): 67 s on 16 vCPUs (AMD EPYC)."]}}